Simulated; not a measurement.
{"formula": "TlCo2Br6", "space_group": "C2/c", "property": "electric field gradients and quadrupole couplings", "method": {"name": "r²SCAN+U+rVV10 (U = 2.3 eV on Co)", "program": "dft", "known_error": "In our tests on 74 crystals, none a known magnet or with a U, 83 quadrupole couplings lay typically 10% from the measured ones, but small ones can be far off, and in four salts with nearly degenerate d orbitals Fe's Mössbauer splittings were mostly 1.6 to 3 times too large."}, "notes": ["The gradients are for atoms at rest. Vzz is the tensor's principal value of largest size. A coupling is the size of eQVzz/h, for the isotope's tabulated quadrupole moment Q (Stone, IAEA, INDC(NDS)-0833, 2021). A site's number counts its element's sites in the structure's order.", "Spin–orbit coupling is left out, which can move the gradients at and beside Tl. In our tests it moved some heavy elements' by next to nothing, and Bi's in Bi₂Se₃ by over half.", "We haven't compared a gradient at Tl with measurement, so the known error doesn't cover it.", "The gradients are those of the magnetic state, whose order, uneven filling of the orbitals or slight distortion can give a site a gradient or an asymmetry that the structure's symmetry forbids. Where it makes a site's atoms differ, the largest is given. An NQR line leaves out the hyperfine field of that order, which would split it.", "The remaining notes are on the crystal's structure and ground state.", "In our tests on five chlorides and bromides, the gap in r²SCAN with a U was up to 1.5 eV too narrow.", "r²SCAN+U+rVV10 can choose the wrong magnetic order, or give one to a crystal that really has none."], "caution": "Some of these results are doubtful; see the notes after them.", "values": {"sites": {"Tl": {"Vzz_1e21_V_per_m2": -7.25, "asymmetry": 0.08}, "Co": {"Vzz_1e21_V_per_m2": 0.55, "asymmetry": 0.58, "isotope": "59Co", "quadrupole_coupling_size_MHz": 5.55, "highest_NQR_line_MHz": 1.15}, "Br1": {"Vzz_1e21_V_per_m2": -26.2, "asymmetry": 0.9, "Vzz_axis": "at 90° to its shortest bond (to Co)", "isotope": "79Br", "quadrupole_coupling_size_MHz": 195, "highest_NQR_line_MHz": 110}, "Br2": {"Vzz_1e21_V_per_m2": -19.5, "asymmetry": 0.61, "Vzz_axis": "at 81° to its shortest bond (to Co)", "isotope": "79Br", "quadrupole_coupling_size_MHz": 145, "highest_NQR_line_MHz": 77.2}, "Br3": {"Vzz_1e21_V_per_m2": -22.3, "asymmetry": 0.71, "Vzz_axis": "at 89° to its shortest bond (to Co)", "isotope": "79Br", "quadrupole_coupling_size_MHz": 166, "highest_NQR_line_MHz": 89.9}}}, "structure": {"cell": {"a": 13.479, "b": 12.1, "c": 6.932, "beta": 102.92}, "sites": [["Tl", "4e", 0, 0.1311, 0.25], ["Co", "8f", 0.1941, 0.4259, 0.2868], ["Br", "8f", 0.1355, 0.2653, 0.0914], ["Br", "8f", 0.1225, 0.0772, 0.653], ["Br", "8f", 0.1313, 0.4126, 0.5889]], "relaxed_in": "r²SCAN+U+rVV10 (U = 2.3 eV on Co)", "starting_structure": "a calculated one from the Alexandria database"}, "ground_state": {"method": "r²SCAN+U+rVV10", "program": "dft", "energy_above_hull_meV_per_atom": 97, "magnetic_order": "antiferromagnetic"}, "notes_on_the_results": {"notes": ["By Löwdin's projections, Br1's p orbital along the axis of Vzz holds 1.95 electrons, and the two across it 1.72 each on average; Br2's p orbital along the axis of Vzz holds 1.91 electrons, and the two across it 1.74 each on average; Br3's p orbital along the axis of Vzz holds 1.96 electrons, and the two across it 1.79 each on average. These counts move charge from anions to cations, so they compare only between sites with like neighbours, and to about 0.03 electron. In our tests such counts followed large changes of a gradient, but not always those of about 10%.", "Where the asymmetry is near 1, Vzz's sign and axis say little.", "The remaining notes are on the crystal's structure and ground state.", "The crystal's relaxation moved far from the starting structure.", "The electrons with a U may settle in several states, and this is the lowest that a search found in this cell."]}, "run_times": {"this_property": ["r²SCAN+U+rVV10 single point with electric field gradients (18 atoms, 75 k-points, spin-polarised): 71 s on 16 vCPUs (Intel Xeon).", "r²SCAN+U+rVV10 single point (18 atoms, 75 k-points, spin-polarised): 96 s on 16 vCPUs (Intel Xeon).", "Together these used 45 vCPU-minutes."]}}